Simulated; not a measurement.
{"formula": "(O2)PbF5", "space_group": "P-1", "property": "Bader charges", "method": {"name": "r²SCAN+rVV10, with Bader's analysis of the density", "program": "our DFT code", "known_error": "In our tests on over 100 crystals, our DFT code's and VASP's mean charges of an element differed by 0.01 e in the median, and by about 0.3 e at most, in perchlorates, where our DFT code's match a calculation with all the electrons."}, "notes": ["Sites are numbered by element in the order of the structure's list, and are given only where an element's atoms differ by 0.05 e or more.", "A Bader charge is not an oxidation state: in a salt it's usually smaller, and in an alloy it also counts how the atoms share the space.", "Our own script averages the atoms' charges, and gives any maximum of the density on a bond between two like atoms of a non-metal or metalloid to those atoms.", "The values leave out spin–orbit coupling.", "The remaining notes are on the crystal's structure and ground state.", "r²SCAN+rVV10 can choose the wrong magnetic order, or give one to a crystal that really has none."], "caution": "The crystal's structure or ground state is in some doubt; see the notes after the results.", "values": {"mean_charges_e": {"Pb": 2.52, "O": 0.3, "F": -0.62}, "charges_of_unlike_sites_e": {"F1": -0.7, "F2": -0.62, "F3": -0.59}, "mean_basin_volumes_Å3": {"Pb": 12.9, "O": 11.7, "F": 15.6}}, "structure": {"cell": {"a": 4.291, "b": 4.877, "c": 6.599, "alpha": 76.89, "beta": 72.1, "gamma": 67.46}, "sites": [["Pb", "1a", 0, 0, 0], ["O", "2i", 0.4947, 0.4001, 0.4722], ["F", "1d", 0.5, 0, 0], ["F", "2i", 0.0486, 0.2138, 0.6947], ["F", "2i", 0.2475, 0.6076, 0.8651]], "relaxed_in": "r²SCAN+rVV10", "starting_structure": "a calculated one from the Alexandria database"}, "ground_state": {"method": "r²SCAN+rVV10", "program": "our DFT code", "energy_above_hull_meV_per_atom": 6, "magnetic_order": "ferromagnetic", "kind_of_order_is_decided_in_this_method": false}, "notes_on_the_results": {"notes": ["The basins leave out 5% of the cell, where the density is under 0.001 electrons per bohr³.", "The remaining notes are on the crystal's structure and ground state.", "The magnetic order is undecided, since the lowest states are too close to rank with confidence.", "The gap depends on the order: in r²SCAN+rVV10 and on the same k-points, another state, with opposed spins and no net moment, has a gap that is 0.07 eV wider.", "Where a spin is spread over several atoms, as here, the gap in r²SCAN+rVV10 was typically about half of HSE06's in our tests."]}, "run_times": {"this_property": ["Our DFT code, r²SCAN+rVV10 single point with Bader charges (8 atoms, 360 k-points, spin-polarised): 27 s on 16 vCPUs (Intel Xeon)."]}}